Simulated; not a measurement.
{"formula": "LiCl", "space_group": "P6_3mc", "property": "spontaneous polarisation and its reversal", "method": {"name": "r²SCAN, by the Berry phase along a path from a relaxed non-polar structure, at 0 K", "program": "The DFT code, with our own scripts for that structure, the path, the branch and the barrier", "known_error": "In our tests on 22 ferroelectric phases, the polarisation at 0 K was typically 28% from the one measured at finite temperature and usually too high, by half or more in all five with barriers under 5 meV per atom. At worst it was 6.6 times the measured one in SrBi₂Ta₂O₉ and 3.5 times in Sn₂P₂S₆, or 1.9 and 2.3 times other published values, which we took up only after seeing those misses. No measurement tests the barrier or the field."}, "notes": ["The polarisation is the change from the reference, a non-polar structure halfway to the reversed crystal, on the one branch that the Berry phase follows over 6 points of a path from there to the crystal, which are interpolated and not relaxed. It is the charge that this route carries, and one that moves other atoms, or turns whole molecules, can give another size or the opposite sign.", "The reference was relaxed with its symmetry held, and is given with its own axes, origin and order of sites.", "The shifts of the crystal's sites run from the reference to the crystal, and are measured from the mean of the Cl atoms.", "The reference is the top of the path. Another route could be easier.", "The ideal field comes from the path's steepest slope of the energy against the polarisation, with the whole crystal turning over at once. Real crystals switch at far lower fields, by moving the walls between domains, if they don't break down first.", "References were sought only in the crystal's primitive cell. An antipolar order that needs a larger cell wasn't tried, and could lie far lower, even below the crystal.", "The remaining notes are on the crystal's structure and ground state.", "The gap of a halide in r²SCAN is typically 25 to 35% too narrow, by our tests."], "caution": "Some of these results are doubtful; see the notes after them.", "structure": {"cell": {"a": 3.895, "c": 6.227}, "sites": [["Li", "2b", "1/3", "2/3", 0], ["Cl", "2b", "1/3", "2/3", 0.3811]], "relaxed_in": "r²SCAN", "starting_structure": "a calculated one from the Materials Cloud three-dimensional crystals database, as copied in the data set Massive Atomic Diversity"}, "values": {"spontaneous_polarisation_μC_per_cm2": 29.1, "switching_barrier_upper_bound_meV_per_atom": 17.2, "polar_well_depth_upper_bound_meV_per_atom": -1.4, "ideal_switching_field_upper_bound_MV_per_cm": 13.0, "its_components_along_the_axes_μC_per_cm2": {"c": 29.1}, "quanta_between_branches_μC_per_cm2": {"c": 122}, "shifts_along_the_polarisation_Å": {"Li": 0.74, "Cl": 0.0}, "reference_band_gap_eV": 6.3, "reference_energy_above_the_crystal_meV_per_atom": 17.2, "reference_structure": {"space_group": "P6_3/mmc", "cell": {"a": 4.161, "c": 5.235}, "sites": [["Li", "2c", "1/3", "2/3", 0.25], ["Cl", "2d", "1/3", "2/3", 0.75]]}}, "ground_state": {"method": "r²SCAN", "program": "dft", "energy_above_hull_meV_per_atom": 0, "magnetic_order": "none"}, "notes_on_the_results": {"notes": ["The path has a gap at every point that was calculated.", "The search went on to far references, which take a large shear, or a shift of over 1.2 Å for some atom or 0.56 Å as a root mean square. Their paths' values are printed only for comparison, since a real crystal may well not switch by so long a route.", "A far one, in space group Fm-3m, lies 1.4 meV per atom below the crystal, which is lower than any near one, and so sets the depth of the polar well. Its unrelaxed path's barrier is 37.5 meV per atom from the crystal's side and 38.9 from that lower structure's, and it carries 29.1 μC/cm².", "A far reference lies below the crystal, so the crystal is at best metastable."]}, "run_times": {"this_property": ["r²SCAN relaxation, 4 runs (4 atoms): from 4 s (150 k-points, 2 steps) to 10 s (108 k-points, 11 steps) on 4 vCPUs (AMD EPYC), summing to 25 s.", "r²SCAN single point, 3 runs: from 4 s (4 atoms, 567 k-points) to 4 s (2 atoms, 10×10×10 k-mesh) on 4 vCPUs (AMD EPYC), summing to 12 s.", "r²SCAN single point with band energies, 4 runs: from 4 s (4 atoms, 180 k-points, bands at 3 k-points) to 5 s (4 atoms, 180 k-points, bands at 78 k-points) on 4 vCPUs (AMD EPYC), summing to 17 s.", "r²SCAN single point with Berry-phase polarisation, 15 runs (4 atoms, 245 k-points): 3 to 6 s each on 4 vCPUs (AMD EPYC), summing to 68 s.", "Together these used 8.1 vCPU-minutes."]}}